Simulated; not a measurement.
{"formula": "NiSO4·H2O", "space_group": "C2/c", "property": "the elastic constants, and the bulk, shear and Young's moduli", "method": {"name": "small strains, starting from the crystal as relaxed in optB88-vdW", "program": "VASP 6.6.1", "run_in": "optB88-vdW", "as_run": ["VASP strained the relaxed crystal, in optB88-vdW."], "by_quantity": ["bulk modulus: optB88-vdW, Hill's mean"], "in_general": "The cell is strained slightly along each independent direction, its atoms are relaxed, and the elastic constants are read from the stresses, in the ground state's own method and magnetic order. The moduli are Hill's means for a dense polycrystal at 0 K. They say how a perfect crystal gives at first, and nothing of when it yields or breaks. Our DFT code, VASP or ABINIT gives the forces and stresses, and our own scripts fit the constants to them. Outside our DFT code they also relax the atoms, and they correct VASP's stress for its cutoff."}, "notes": ["VASP strained the relaxed crystal, in optB88-vdW."], "structure": {"cell": {"a": 6.793, "b": 7.668, "c": 7.413, "beta": 117.19}, "sites": [["Ni", "4c", 0.25, 0.25, 0], ["H", "8f", 0.088, 0.0444, 0.7032], ["S", "4e", 0, 0.4091, 0.25], ["O", "4e", 0, 0.8792, 0.25], ["O", "8f", 0.011, 0.2993, 0.0899], ["O", "8f", 0.2032, 0.4764, 0.8403]], "relaxed_in": "optB88-vdW", "starting_structure": "a measured one from the Crystallography Open Database"}, "values": {"bulk_modulus_in_GPa": 70, "shear_modulus_in_GPa": 33, "Young's_modulus_in_GPa": 85}, "notes_on_the_results": {"notes": ["Elastic constants in GPa (atoms relaxed under strains of about 1%, x along a and y in the plane of a and b): C₁₁ = 169, C₁₂ = 70.3, C₁₃ = 43.4, C₂₂ = 99.8, C₂₃ = 38.4, C₃₃ = 100, C₄₄ = 37.5, C₅₅ = 42.7, C₆₆ = 22.5, C₁₅ = −28.0, C₂₅ = −7.1, C₃₅ = −7.4, C₄₆ = 5.9.", "A polycrystal, by Hill's mean: bulk modulus 70.3 GPa, shear modulus 32.8 GPa, Young's modulus 85.1 GPa, Poisson's ratio 0.30."]}, "run_times": {"this_calculation": ["The learned potential PET-OMat, finite-difference Hessian to precondition DFT's relaxation, 9 runs (18 atoms): 12 to 15 s each on 4 vCPUs (Intel Xeon), summing to 2.1 min.", "VASP, optB88-vdW relaxation in a fixed cell for the elastic constants, 9 runs (18 atoms, 128 k-points, spin-polarised): from 5.4 min (2 steps) to 14 min (5 steps) on 32 vCPUs, summing to 87 min.", "Together these used 46 vCPU-hours."]}}